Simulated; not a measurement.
{"formula": "CdPdNpO6", "space_group": "P-31c", "property": "refractive index and optical absorption", "method": {"name": "r²SCAN by independent particles, moved to HSE06's gap, without excitons, local fields, phonons or spin–orbit coupling", "program": "dft", "known_error": "We have no test on magnets, and in our tests on 54 other crystals with direct gaps over 1.2 eV, it missed the refractive index measured below the gap by 3% on average."}, "notes": ["In a magnet one shift for all transitions is crude, and those within an ion's own shell, which colour many such crystals, are missing. With Np, spin–orbit coupling could lower the edge by anything from almost nothing to about 1.2 eV, and no value from this spectrum is corrected for that. If p, d or f levels of Np form a band edge, spin–orbit coupling mixes them, which can brighten a weak or forbidden transition, though not one that parity forbids. r²SCAN misplaces the f levels of Np, so the transitions from or to them are unreliable.", "Spin–orbit coupling, which is left out, splits a partly filled f shell, and may change the gap and this spectrum markedly.", "The onsets share the error of HSE06's gap. We have no test on such magnets, and in our tests on four magnetic dioxides of actinides HSE06 missed the measured gap by 0.3 eV on average.", "The remaining notes are on the crystal's structure and ground state.", "A partly filled 5f shell has several states in r²SCAN, and a calculation can end in one that is up to 0.1 eV per atom above the lowest, with another gap and another ranking of the magnetic orders.", "The ground state's moments on neptunium are the spins alone, without the orbital moments that spin–orbit coupling brings. The real moments on neptunium, and their order, may be quite different, or they may vanish.", "r²SCAN puts the filled 5f levels of neptunium too high and the empty ones too low, so the real gap may be much wider than r²SCAN's, as it was by 1.5 to 2 eV in our tests of three dioxides.", "With spin–orbit coupling a gap in r²SCAN is usually too narrow, so it needn't be nearer the real one than the gap without.", "r²SCAN can choose the wrong magnetic order, or give one to a crystal that really has none."], "caution": "The crystal's structure or ground state is in some doubt; see the notes after the results.", "values": {"refractive_index_at_long_wavelengths": 2.46, "electronic_permittivity": 6.04, "refractive_index_at_589_nm": 2.63, "refractive_index_at_589_nm_by_polarisation": {"across c": 2.75, "along c": 2.39}, "birefringence_at_long_wavelengths": 0.292, "birefringence_at_589_nm": 0.355, "abbe_number": 8.7, "onset_of_direct_absorption_at_1_per_μm_eV": 2.8, "onset_above_band_gap_eV": 0.0, "onset_of_direct_absorption_at_10_per_μm_eV": 3.14, "direct_absorption_at_589_nm_per_μm": 0, "efficiency_of_an_ideal_solar_cell_0.5_μm_thick_by_direct_absorption_percent": 7.1}, "structure": {"cell": {"a": 5.291, "c": 9.763}, "sites": [["Cd", "2b", 0, 0, 0], ["Pd", "2c", "1/3", "2/3", 0.25], ["Np", "2d", "2/3", "1/3", 0.25], ["O", "12i", 0.0086, 0.3573, 0.137]], "relaxed_in": "r²SCAN", "starting_structure": "a calculated one from the Alexandria database"}, "ground_state": {"method": "r²SCAN", "program": "dft", "energy_above_hull_meV_per_atom": 51, "magnetic_order": "antiferromagnetic", "kind_of_order_is_decided_in_this_method": false}, "notes_on_the_results": {"notes": ["Every transition is moved up by 1.26 eV, which makes the least direct gap 2.80 eV, as in HSE06. That is also its band gap.", "The transition across r²SCAN's least direct gap, at Γ, is weak: its Kane energy 2|p|²/m is 0.25 eV, as a mean over polarisations (0.22 across c and 0.29 along c). Several states lie at each end, and the Kane energy is summed over those at one end. The first transition at that point whose mean Kane energy is 1 eV or more lies 1.90 eV higher.", "Up to 10 eV, the mean ε₂, smoothed by 0.1 eV, has peaks of 7.7 at 5.2 eV, 8.6 at 6.0 eV and 3.0 at 9.0 eV.", "Sunlight (AM1.5G) offers 3.1 mA/cm² above the band gap of 2.80 eV, of which a film 500 nm thick on a mirror, with no reflection at its front, absorbs 3.1. With only the radiative loss of a perfect absorber with that gap, a film's efficiency would be 7.1%.", "The remaining notes are on the crystal's structure and ground state.", "The magnetic order is undecided, since the lowest states are too close to rank with confidence."]}, "run_times": {"this_property": ["HSE06 single point with band energies, 2 runs (18 atoms, 48 k-points, bands at 4 k-points, spin-polarised): 4.2 to 15 min each on 16 vCPUs (Intel Xeon).", "PBEsol+U single point, 2 runs (18 atoms, 12 k-points, spin-polarised): 24 to 28 s each on 4 vCPUs (Intel Xeon).", "PBEsol+U search for the lowest filling of the orbitals (18 atoms, 12 k-points, spin-polarised, light settings): 20 s on 4 vCPUs (Intel Xeon).", "r²SCAN single point with independent-particle optics, 2 runs (18 atoms, 196 k-points, spin-polarised): 64 s (1 k-point for the optics, 60 empty bands) and 12 min (87 empty bands, k·p interpolation between the k-points) on 16 vCPUs (Intel Xeon).", "Together these used 8.5 vCPU-hours."]}}